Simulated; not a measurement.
{"formula": "BaZr3Se6", "space_group": "P2_1/m", "property": "electric field gradients and quadrupole couplings", "method": {"name": "r²SCAN+rVV10", "program": "dft", "known_error": "In our tests on 74 crystals, 83 quadrupole couplings of various elements lay typically 10% from the measured ones, and within 25% four times in five, though small ones can be far off."}, "notes": ["The gradients are for atoms at rest. Vzz is the tensor's principal value of largest size. A coupling is the size of eQVzz/h, for the isotope's tabulated quadrupole moment Q (Stone, IAEA, INDC(NDS)-0833, 2021). A site's number counts its element's sites in the structure's order."], "caution": "Some of these results are doubtful; see the notes after them.", "structure": {"cell": {"a": 11.708, "b": 3.862, "c": 11.993, "beta": 109.23}, "sites": [["Ba", "2e", 0.107, 0.25, 0.3641], ["Zr", "2e", 0.1639, 0.25, 0.0376], ["Zr", "2e", 0.5185, 0.25, 0.6249], ["Zr", "2e", 0.7076, 0.25, 0.2791], ["Se", "2e", 0.1182, 0.25, 0.6384], ["Se", "2e", 0.329, 0.25, 0.2498], ["Se", "2e", 0.4466, 0.25, 0.8202], ["Se", "2e", 0.6549, 0.25, 0.4787], ["Se", "2e", 0.7561, 0.25, 0.0667], ["Se", "2e", 0.9428, 0.25, 0.8658]], "relaxed_in": "r²SCAN+rVV10", "starting_structure": "a calculated one from the Alexandria database"}, "values": {"sites": {"Ba": {"Vzz_1e21_V_per_m2": 11.4, "asymmetry": 0.97, "Vzz_axis": "along b", "isotope": "137Ba", "quadrupole_coupling_size_MHz": 65.1, "highest_NQR_line_MHz": 37.3}, "Zr1": {"Vzz_1e21_V_per_m2": -3.75, "asymmetry": 0.47, "isotope": "91Zr", "quadrupole_coupling_size_MHz": 16.0, "highest_NQR_line_MHz": 4.61}, "Zr2": {"Vzz_1e21_V_per_m2": -4.14, "asymmetry": 0.26, "isotope": "91Zr", "quadrupole_coupling_size_MHz": 17.6, "highest_NQR_line_MHz": 5.21}, "Zr3": {"Vzz_1e21_V_per_m2": 4.12, "asymmetry": 0.32, "isotope": "91Zr", "quadrupole_coupling_size_MHz": 17.6, "highest_NQR_line_MHz": 5.17}, "Se1": {"Vzz_1e21_V_per_m2": -5.23, "asymmetry": 0.43}, "Se2": {"Vzz_1e21_V_per_m2": -8.26, "asymmetry": 0.72}, "Se3": {"Vzz_1e21_V_per_m2": 4.92, "asymmetry": 0.08}, "Se4": {"Vzz_1e21_V_per_m2": 3.23, "asymmetry": 0.32}, "Se5": {"Vzz_1e21_V_per_m2": -3.32, "asymmetry": 0.8}, "Se6": {"Vzz_1e21_V_per_m2": -1.47, "asymmetry": 0.16}}}, "ground_state": {"method": "r²SCAN+rVV10", "program": "dft", "energy_above_hull_meV_per_atom": 68, "magnetic_order": "none"}, "notes_on_the_results": {"notes": ["At Zr1, Zr2, Zr3, Se1, Se2, Se3, Se4, Se5 and Se6, a coarser mesh of k-points may change the gradient by up to a quarter, or by 0.04 × 10²¹ V/m² where it is small.", "Where the asymmetry is near 1, Vzz's sign and axis say little."]}, "run_times": {"this_property": ["r²SCAN+rVV10 single point with electric field gradients, 2 runs (20 atoms): 46 s (192 k-points) and 86 s (420 k-points) on 16 vCPUs (Intel Xeon)."]}}